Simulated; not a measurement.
{"material": "amorphous Si₅₂N₂₃H₁₈B₇ at 2.011 g/cm³", "nominal_atomic_percent": {"B": 7.0, "H": 18.0, "N": 23.0, "Si": 52.0}, "how_its_cells_were_made": "Learned potentials (NEPs) cooled 6 melts of about 114 atoms (starting temperature 3000 to 3400 K) at 6.5 to 28 K/ps, at the stated density. Of several coolings of each, the amorphous one of lowest energy was annealed by the learned potential PET-MAD. The amorphous ones were 4 from NEP89 and 2 from the NEP fitted to PBEsol. VASP, in r²SCAN+rVV10 without spin, then relaxed each glass's atoms at 0 K. Springs hindered gas molecules from forming while it was hot. The density is an input. So fast a quench leaves far more dangling bonds than a real film has, and the composition may really crystallise or unmix.", "cell": "Number 6 of 6. One cell's values scatter about the glass's.", "atoms_in_the_cell": {"B": 8, "H": 20, "N": 26, "Si": 58}, "structure": {"method": "A learned potential's quench, last relaxed in r²SCAN+rVV10 by our DFT code.", "cubic_cell_side_angstrom": 12.013, "positions_angstrom": {"B": [[4.17, 11.99, 11.87], [5.42, 4.93, 11.85], [8.58, 5.55, 7.33], [0.79, 0.4, 0.31], [1.19, 12.01, 2.8], [2.4, 4.38, 1.31], [0.55, 9.4, 10.83], [7.47, 9.41, 10.84]], "H": [[11.97, 0.27, 11.47], [10.26, 5.14, 9.3], [2.21, 5.05, 10.08], [0.1, 9.16, 11.94], [0.89, 10.55, 10.69], [4.68, 4.12, 11.36], [0.16, 10.8, 1.44], [8.33, 9.87, 1.74], [8.15, 2.75, 6.4], [10.52, 5.23, 3.99], [10.13, 7.14, 2.58], [2.42, 5.39, 1.95], [8.69, 6.6, 6.35], [11.15, 8.46, 6.29], [7.6, 8.12, 1.4], [7.86, 3.82, 9.73], [0.37, 6.29, 2.86], [6.75, 2.22, 8.6], [3.05, 7.98, 11.77], [3.14, 11.39, 11.74]], "N": [[5.11, 11.87, 10.79], [7.44, 8.09, 10.47], [7.08, 7.34, 1.03], [11.86, 5.97, 10.96], [7.96, 4.84, 2.11], [6.98, 4.34, 4.7], [11.59, 3.1, 11.28], [3.3, 3.3, 1.64], [0.75, 11.24, 3.95], [5.36, 5.18, 1.26], [10.76, 4.86, 1.36], [5.97, 2.77, 2.47], [4.35, 0.79, 1.08], [4.36, 4.59, 3.87], [0.75, 11.62, 1.49], [7.94, 6.11, 8.58], [7.61, 10.65, 11.09], [9.95, 7.76, 9.61], [6.37, 5.59, 10.98], [9.03, 5.94, 11.58], [7.07, 0.99, 0.47], [2.03, 1.19, 2.95], [1.75, 1.46, 0.2], [8.96, 3.11, 0.1], [6.17, 6.7, 3.5], [1.5, 4.2, 0.25]], "Si": [[0.84, 11.37, 7.53], [7.37, 9.2, 7.49], [1.3, 2.79, 11.22], [11.88, 4.64, 0.07], [1.84, 2.67, 8.86], [4.71, 6.18, 6.67], [2.37, 8.55, 5.03], [2.88, 1.65, 1.49], [11.98, 2.46, 5.53], [9.97, 9.49, 4.58], [2.0, 9.42, 7.13], [8.33, 8.14, 5.65], [5.44, 11.63, 5.52], [3.59, 1.01, 6.11], [0.41, 9.5, 3.68], [0.68, 6.1, 7.61], [10.28, 6.33, 10.46], [6.66, 6.05, 2.02], [7.49, 6.77, 11.52], [3.55, 3.17, 7.14], [6.91, 4.94, 9.44], [7.6, 1.04, 8.92], [6.84, 12.0, 3.58], [5.5, 4.27, 7.74], [6.55, 8.27, 4.13], [2.2, 8.25, 10.57], [2.13, 2.02, 4.5], [7.46, 4.07, 6.36], [6.47, 11.41, 7.68], [9.11, 4.65, 0.81], [3.59, 9.13, 8.86], [2.4, 6.25, 5.91], [9.98, 11.21, 6.15], [10.96, 5.91, 2.74], [4.53, 11.3, 9.2], [1.3, 6.2, 9.9], [9.97, 1.32, 9.0], [11.6, 2.72, 7.85], [2.69, 0.55, 8.26], [5.92, 1.17, 1.75], [4.7, 9.32, 5.22], [7.43, 3.5, 3.22], [10.67, 11.13, 8.44], [10.64, 4.92, 7.71], [8.32, 7.76, 9.01], [10.07, 1.25, 5.09], [3.02, 4.19, 4.91], [11.18, 9.05, 9.42], [6.83, 0.13, 10.99], [8.71, 1.51, 0.85], [0.05, 8.28, 7.46], [4.71, 3.93, 2.31], [7.99, 9.96, 3.2], [10.16, 2.17, 11.21], [5.19, 8.33, 7.34], [8.66, 1.5, 3.26], [0.19, 0.01, 5.4], [5.64, 5.49, 4.63]]}}, "density": {"method": "It's an input.", "g_per_cm3": 2.01}, "pressure": {"method": "The static pressure at that density, in r²SCAN+rVV10 by our DFT code.", "known_error": "It was within 1.5 GPa of VASP's in 19 films. It depends on the quench, and isn't a prediction of a deposited film's stress.", "gpa": -0.7}, "thermal_conductivity": {"method": "Calculated by the harmonic theory of Allen and Feldman, in r²SCAN+rVV10 without spin, by our plane-wave PAW DFT code. That relaxed the cell's atoms again at its volume, to 0.003 eV/Å, and found its force constants by perturbation theory, at 500 eV and the k-point (¼, ¼, ¼). They were interpolated to 4×4×4 wavevectors. The long-ranged forces of the Born charges are left out in this cell, and the levels there are smeared by 0.05 eV. A mode's diffusivity sums its couplings to the others by the heat flux, and we gave that sum's delta function a Gaussian's standard deviation of 1.3 meV, which is four spacings of the lower half of the modes. The modes have Bose–Einstein statistics, and the structure is frozen at every temperature. Anharmonicity, the long free paths of sound waves, any electrons' heat and a film's interfaces are left out.", "known_error": "It failed its check, and can read far too low. For 17 films of silicon nitride, silicon and carbon at room temperature, it gave a median 0.7 of the measured value, and 0.4 to 1.0 for eight in ten. It told them apart no better than one constant does. Hydrogenated silicon came out at a third of the measured value, and a bulk diamond-like carbon at under a tenth. Three carbon films read 0.8 to 1.5 at room temperature, and 0.4 to 0.9 at 100 K.", "at_300_k_w_per_m_k": 0.604, "along_x_y_and_z_at_300_k_w_per_m_k": [0.657, 0.543, 0.612], "by_temperature_w_per_m_k": {"100 K": 0.325, "150 K": 0.447, "200 K": 0.523, "250 K": 0.572, "300 K": 0.604, "400 K": 0.642, "500 K": 0.662, "600 K": 0.674}, "notes_on_the_results": {"cautions": ["Its response to a field was very uneven, or off by over 10% by the program's estimate, so it was run again without the field."]}}, "run_times": ["r²SCAN+rVV10 relaxation, perturbation theory with a field and Allen–Feldman sums in our DFT code (112 atoms): 1,559 s on 16 vCPUs (AMD EPYC).", "r²SCAN+rVV10 relaxation, perturbation theory and Allen–Feldman sums in our DFT code (112 atoms): 1,547 s on 16 vCPUs (AMD EPYC)."]}